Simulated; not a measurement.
{"formula": "CdSn2S3", "space_group": "Imm2", "property": "band gap", "method": {"name": "HSE06, without phonons or spin–orbit coupling, but for the values that name the coupling", "program": "dft", "known_error": "In our tests on 27 semiconductors to which it gave under 1 eV, HSE06 missed the measured gap by 0.2 eV on average."}, "notes": ["The change that spin–orbit coupling makes to the gap is from HSE06 made self-consistent with it.", "Coordinates of k are in the reciprocal axes of the conventional cell."], "structure": {"cell": {"a": 3.992, "b": 16.998, "c": 4.432}, "sites": [["Cd", "2a", 0, 0, 0], ["Sn", "4d", 0, 0.3448, 0.0335], ["S", "2b", 0, 0.5, 0.1172], ["S", "4d", 0, 0.145, 0.1414]], "relaxed_in": "r²SCAN+rVV10", "starting_structure": "a calculated one from the Alexandria database"}, "values": {"band_gap_eV": 0.86, "gap_type": "indirect", "valence_top_at": "zone-boundary point k = (0, 0.5, 0.5)", "conduction_bottom_at": "Γ", "least_direct_gap_eV": 1.38, "least_direct_gap_at": "zone-boundary point k = (0, 0.5, 0.5)", "band_gap_with_spin_orbit_eV": 0.85, "least_direct_gap_with_spin_orbit_eV": 1.34}, "ground_state": {"method": "r²SCAN+rVV10", "program": "dft", "energy_above_hull_meV_per_atom": 79, "band_gap_eV": 0.49, "band_gap_with_spin_orbit_eV": 0.48, "magnetic_order": "none"}, "run_times": {"this_property": ["HSE06 single point with band energies, 2 runs (6 atoms): 5 s (25 k-points, bands at 1 k-point) and 22 s (144 k-points, bands at 3 k-points) on 16 vCPUs (Intel Xeon).", "HSE06+SOC single point with band energies (6 atoms, 25 k-points, bands at 1 k-point): 37 s on 16 vCPUs (Intel Xeon).", "Together these used 17 vCPU-minutes."]}}